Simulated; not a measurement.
{"formula": "VP4O12", "space_group": "C2/c", "property": "refractive index and optical absorption", "method": {"name": "r²SCAN+U by independent particles, moved to HSE06's gap, without excitons, local fields, phonons or spin–orbit coupling", "program": "dft", "known_error": "We have no test on magnets, and in our tests on 54 other crystals with direct gaps over 1.2 eV, it missed the refractive index measured below the gap by 3% on average."}, "notes": ["In a magnet one shift for all transitions is crude, and those within an ion's own shell, which colour many such crystals, are missing.", "The onsets share the error of HSE06's gap. In our tests on seven magnetic oxides of Ti or V, HSE06's gap was 0.9 to 2.2 eV wider than the measured one.", "Coordinates of k are in the reciprocal axes of the conventional cell.", "The remaining notes are on the crystal's structure and ground state.", "r²SCAN+U can choose the wrong magnetic order, or give one to a crystal that really has none.", "A U can give moments to a compound with one d electron that really has none, as it does the metal SrVO₃, and VO₂, whose ions really pair."], "caution": "The crystal's structure or ground state is in some doubt; see the notes after the results.", "values": {"refractive_index_at_long_wavelengths": 1.72, "electronic_permittivity": 2.96, "refractive_index_at_589_nm": 1.77, "refractive_index_at_589_nm_by_polarisation": {"nearly perpendicular to the bc plane": 1.68, "at 8° from c": 1.78, "along b": 1.84}, "birefringence_at_long_wavelengths": 0.126, "birefringence_at_589_nm": 0.159, "abbe_number": 18, "onset_of_direct_absorption_at_1_per_μm_eV": 2.9, "onset_above_band_gap_eV": 0.0, "onset_of_direct_absorption_at_10_per_μm_eV": 3.74, "direct_absorption_at_589_nm_per_μm": 0, "efficiency_of_an_ideal_solar_cell_0.5_μm_thick_by_direct_absorption_percent": 3.8}, "structure": {"cell": {"a": 9.256, "b": 13.602, "c": 7.478, "beta": 112.52}, "sites": [["V", "4e", 0, 0.1365, 0.25], ["P", "8f", 0.051, 0.3374, 0.0919], ["P", "8f", 0.1376, 0.0787, 0.6992], ["O", "4e", 0, 0.391, 0.25], ["O", "4e", 0, 0.8743, 0.25], ["O", "8f", -0.063, 0.3467, 0.8961], ["O", "8f", 0.1196, 0.031, 0.1905], ["O", "8f", 0.1072, 0.2341, 0.179], ["O", "8f", 0.144, 0.1259, 0.5211], ["O", "8f", 0.2121, 0.3933, 0.1213]], "relaxed_in": "r²SCAN+U (U = 1 eV on V)", "starting_structure": "a calculated one from the Materials Project"}, "ground_state": {"method": "r²SCAN+U", "program": "dft", "energy_above_hull_meV_per_atom": 29, "magnetic_order": "antiferromagnetic", "kind_of_order_is_decided_in_this_method": false}, "notes_on_the_results": {"notes": ["Every transition is moved up by 1.44 eV, which makes the least direct gap 2.90 eV, as in HSE06. That is also its band gap.", "The transition across r²SCAN+U's least direct gap, at a point near k = (0.5, 0, −0.5), is weak: its Kane energy 2|p|²/m is 0.01 eV, as a mean over polarisations. That is summed over the 2 transitions within about 0.03 eV of the lowest. No transition at that point up to 3.0 eV higher has a mean Kane energy of 1 eV.", "Some polarisation reaches 1 per μm at 2.90 eV, and at 3.64 eV all of them do, a spread of 0.74 eV. The first polarisation lies at 21° from c and the last nearly perpendicular to the bc plane, 75° apart. In between, the strongest absorption falls back to 0.01 per μm, at 3.06 eV.", "Up to 10 eV, the mean ε₂, smoothed by 0.1 eV, has 5 peaks, of which the lowest in energy and the most prominent are 1.1 at 3.8 eV, 1.3 at 4.7 eV, 1.5 at 5.2 eV and 1.5 at 7.4 eV.", "Sunlight (AM1.5G) offers 2.4 mA/cm² above the band gap of 2.90 eV, of which a film 500 nm thick on a mirror, with no reflection at its front, absorbs 1.6. With only the radiative loss of a perfect absorber with that gap, a film's efficiency would be 3.8%.", "The remaining notes are on the crystal's structure and ground state.", "The crystal's relaxation moved far from the starting structure.", "Another structure of this formula, one from the Materials Project in space group Pbcn, lies 10 meV per atom below the crystal.", "The magnetic order is undecided, since the lowest states are too close to rank with confidence.", "The gap depends on the order: in r²SCAN+U and on the same k-points, another state, with a net moment of 1.0 μB per formula unit, has a gap that is 0.15 eV narrower."]}, "run_times": {"this_property": ["HSE06 single point with band energies (34 atoms, 3×3×3 k-mesh, bands at 7 k-points, spin-polarised): 2.1 min on 16 vCPUs (AMD EPYC).", "r²SCAN+U single point with independent-particle optics (34 atoms, 96 k-points, 24-point k-mesh for the optics, 211 bands, k·p interpolation between the k-points, spin-polarised): 84 s on 16 vCPUs (AMD EPYC).", "r²SCAN+U single point with independent-particle optics (34 atoms, 96 k-points, 1 k-point for the optics, 53 empty bands, spin-polarised): 2.4 min on 16 vCPUs (Intel Xeon).", "Together these used 96 vCPU-minutes."]}}